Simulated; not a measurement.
{"formula": "CH7CuN9", "space_group": "C2/c", "property": "vacancy", "of": {"defect": "Cu vacancy", "charge": 0}, "method": {"name": "r²SCAN+rVV10 supercell, relaxed in a fixed cell", "program": "dft", "known_error": "In 25 pure metals the vacancy's energy was 0.3 eV from the measured one on average and up to 1.1 eV off, and five vacancies other than O's in compounds with a gap were 0.2 to 1.1 eV too low; no alloy or metallic compound was checked, and of magnetic compounds only two oxides, whose O vacancies were 0.3 and 0.9 eV too high."}, "notes": ["Only the neutral defect was calculated, though in a crystal with a gap a charged one may cost less.", "The remaining notes are on the crystal's structure and ground state.", "r²SCAN makes azides too stable beside N₂. So an azide can seem stable though the real one would release energy by giving off N₂.", "Without a U, the gap in r²SCAN+rVV10 of a compound with moments on an open d shell can be several times too narrow.", "r²SCAN+rVV10 can choose the wrong magnetic order, or give one to a crystal that really has none."], "values": {"formation_energy_with_its_atom_put_in_its_element_eV": null, "element_as": null, "change_of_net_moment_muB": null}, "structure": {"cell": {"a": 11.586, "b": 5.663, "c": 10.769, "beta": 114.98}, "sites": [["Cu", "4c", 0.25, 0.25, 0], ["C", "4e", 0, 0.7717, 0.25], ["N", "4a", 0, 0, 0], ["N", "8f", 0.0544, 0.4125, 0.3036], ["N", "8f", 0.0913, 0.3629, 0.8392], ["N", "8f", 0.1111, -0.0008, 0.0646], ["N", "8f", 0.2379, 0.4847, 0.6167], ["H", "4e", 0, 0.9619, 0.25], ["H", "8f", 0.1535, 0.3965, 0.5765], ["H", "8f", 0.1949, 0.1415, 0.3715], ["H", "8f", 0.2548, 0.463, 0.2135]], "relaxed_in": "r²SCAN+rVV10", "starting_structure": "a measured one from the Crystallography Open Database"}, "ground_state": {"method": "r²SCAN+rVV10", "program": "dft", "energy_above_hull_meV_per_atom": 209, "magnetic_order": "antiferromagnetic"}, "notes_on_the_results": {"notes": ["Its energy isn't settled. Of the 53 atoms over 5.0 Å away, it moves 3 by more than the 0.5 Å that is allowed. The largest such move is H's 1.32 Å, so the supercell may be too small for it, or the crystal unstable. In a supercell of 108 atoms that repeats every 10.3 Å, the calculation gave 2.24 eV for the vacancy, against fcc Cu (space group Fm-3m). The cell's net moment changed by 1.00 μB. A lone vacancy's energy in this crystal may be very different, so nothing here counts as a value. A learned potential (PET-OMat) gave DFT its first guess. Four further starting structures for DFT had a new bond between two of the vacancy's anions. Those gave no clearly lower form."]}, "run_times": {"this_property": ["The learned potential PET-OMat, relaxations of a supercell with a vacancy (107 atoms, 1 defect position): 7.8 min on 16 vCPUs (AMD EPYC).", "r²SCAN+rVV10 relaxation in a fixed cell, 8 runs (9 k-points, spin-polarised): from 76 s (108 atoms, 9 steps) to 3.1 min (107 atoms, 21 steps) on 16 vCPUs (AMD EPYC), summing to 17 min.", "r²SCAN+rVV10 single point, 7 runs (spin-polarised): from 11 s (36 atoms, 81 k-points) to 91 s (107 atoms, 3×3×3 k-mesh) on 16 vCPUs (AMD EPYC), summing to 4.7 min.", "Together these used 8.0 vCPU-hours.", "Its runs, timed or not, include those on the perfect crystal, but not any shared ones behind its element's energy."]}}